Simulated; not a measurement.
{"formula": "ZnNiP2O7", "space_group": "P-1", "property": "lattice thermal conductivity", "of": {"temperature_K": 300}, "method": {"name": "the phonons' Boltzmann equation with three-phonon, four-phonon and isotope scattering but none by spins, and wave-like tunnelling between branches, on forces from r²SCAN+U", "program": "The DFT code, phono3py 4.13 and FourPhonon 1.3, with our own scripts for the force constants", "known_error": "In our test of r²SCAN near 300 K on 44 crystals that are bonded in three dimensions, it lay typically 13% above single crystals' measured values and 50% above polycrystals', and one in ten was off by a factor of 2. None of those was a metal or a magnet, or held hydrogen."}, "notes": ["The crystal is taken as perfectly ordered, and any mixing of its elements on one kind of site, as in a solid solution, would usually lower the conductivity, and greatly if their masses differ widely.", "The conductivity is a mean over directions, for the perfect lattice as it is at 0 K, whether or not that survives to this temperature.", "The force constants were fitted to the forces in 70 randomly displaced supercells, with Born charges found by perturbation theory with PBEsol+U, on the crystal as relaxed in that, with a U of 6.2 eV on Ni.", "The forces are those of the antiferromagnetic state that was calculated, at 0 K. Heat that the spins carry is left out, and so is their scattering of phonons. That scattering would lower the lattice's part, above all where the spins are disordered. In our test at 300 K, MnF₂, MnO and MnTe, and NiO and Fe₂O₃ with a U, came out at 0.7 to 1.4 times their measured conductivities, but Cr₂O₃ at 3.4 times.", "The strongest bonds set the cubic forces' share, which says little of a loosely held atom.", "The carriers' medians are weighted by the heat that each mode carries, and that of the free path needn't be the product of the other two. These medians follow whichever modes still carry the heat, so more scattering can raise them.", "Branches are counted from the lowest at each wavevector.", "The phonons' mesh has 343 wavevectors, and a listed mode's share of the heat is that of all its equivalent wavevectors together. The modes nearest Γ also stand for the longer waves that the mesh misses, so their shares, and those of the lowest frequencies, depend on the mesh.", "Tunnelling between branches is in the conductivity, and is left out of the shares of the heat and of the medians.", "The heat capacity and the diffusivity too are the vibrations' alone.", "Wavevectors q are in the reciprocal axes of the conventional cell.", "The remaining notes are on the crystal's structure and ground state.", "In our tests on oxides of divalent Mn or Ni, the gap in r²SCAN with a U was mostly too narrow, by up to 1.8 eV.", "r²SCAN+U can choose the wrong magnetic order, or give one to a crystal that really has none."], "caution": "The crystal's structure or ground state is in some doubt; see the notes after the results.", "structure": {"cell": {"a": 6.115, "b": 6.356, "c": 6.639, "alpha": 67.75, "beta": 79.3, "gamma": 80.77}, "sites": [["Zn", "2i", 0.0584, 0.2224, 0.2799], ["Ni", "2i", 0.3496, 0.4036, 0.7256], ["P", "2i", 0.1459, 0.7097, 0.2684], ["P", "2i", 0.411, 0.859, 0.8268], ["O", "2i", 0.0125, 0.4203, 0.7844], ["O", "2i", 0.0267, 0.8692, 0.3862], ["O", "2i", 0.2553, 0.8814, 0.045], ["O", "2i", 0.2798, 0.7175, 0.7578], ["O", "2i", 0.3278, 0.5419, 0.3865], ["O", "2i", 0.3642, 0.2678, 0.0968], ["O", "2i", 0.4255, 0.102, 0.6785]], "relaxed_in": "r²SCAN+U (U = 2.4 eV on Ni)", "starting_structure": "a calculated one from the Materials Project"}, "values": {"conductivity_W_per_m_K": 3.9, "conductivity_by_axis_W_per_m_K": {"a": 4.8, "b": 4.3, "c": 3.1}, "principal_conductivities_W_per_m_K": [2.5, 4.2, 4.9], "isotopically_pure_conductivity_W_per_m_K": 3.9, "conductivity_in_100_nm_grains_W_per_m_K": 2.8, "conductivity_by_axis_within_one_100_nm_grain_W_per_m_K": {"a": 3.3, "b": 3.2, "c": 2.1}, "frequency_below_which_heat_is_carried_in_100_nm_grains_cm-1": {"50%": 76, "90%": 236}, "percent_of_heat_by_the_lowest_three_branches_in_100_nm_grains": 66, "lattice_thermal_diffusivity_mm2_per_s": 1.5, "isochoric_heat_capacity_MJ_per_m3_K": 2.56, "heat_carriers": {"median_free_path_nm": 32, "median_speed_km_per_s": 3.5, "median_lifetime_ps": 7.7, "percent_of_heat_capacity_that_carries_half_the_heat": 0.48}, "frequency_below_which_heat_is_carried_cm-1": {"50%": 62, "90%": 193}, "percent_of_heat_by_frequency_cm-1": {"0 to 50": 35, "50 to 100": 40, "100 to 150": 11, "150 to 200": 5, "200 to 250": 3, "250 to 300": 2, "over 300": 4}, "percent_of_heat_by_branch": {"1": 25, "2": 34, "3": 18, "4": 2, "5": 3, "6": 2, "7 to 66": 17}, "modes_that_carry_the_most_heat": [{"branch": 2, "at": "q = (0, 0, 1/7)", "equivalent_wavevectors": 2, "frequency_cm-1": 28, "speed_km_per_s": 3.7, "lifetime_ps": 66, "percent_of_heat": 4.7}, {"branch": 1, "at": "q = (1/7, 0, 0)", "equivalent_wavevectors": 2, "frequency_cm-1": 30, "speed_km_per_s": 3.7, "lifetime_ps": 61, "percent_of_heat": 4.6}, {"branch": 2, "at": "q = (1/7, 0, 0)", "equivalent_wavevectors": 2, "frequency_cm-1": 31, "speed_km_per_s": 3.8, "lifetime_ps": 52, "percent_of_heat": 4.1}, {"branch": 1, "at": "q = (0, 1/7, 0)", "equivalent_wavevectors": 2, "frequency_cm-1": 30, "speed_km_per_s": 3.6, "lifetime_ps": 43, "percent_of_heat": 3.0}, {"branch": 2, "at": "q = (1/7, 0, 1/7)", "equivalent_wavevectors": 2, "frequency_cm-1": 40, "speed_km_per_s": 3.7, "lifetime_ps": 37, "percent_of_heat": 2.6}, {"branch": 3, "at": "q = (0, 1/7, 1/7)", "equivalent_wavevectors": 2, "frequency_cm-1": 62, "speed_km_per_s": 6.7, "lifetime_ps": 9.5, "percent_of_heat": 2.3}, {"branch": 2, "at": "q = (0, 1/7, 0)", "equivalent_wavevectors": 2, "frequency_cm-1": 31, "speed_km_per_s": 3.8, "lifetime_ps": 30, "percent_of_heat": 2.3}, {"branch": 3, "at": "q = (1/7, 0, 0)", "equivalent_wavevectors": 2, "frequency_cm-1": 58, "speed_km_per_s": 7.0, "lifetime_ps": 7.7, "percent_of_heat": 2.1}], "heat_capacity_weighted_anharmonic_linewidth_percent_of_frequency": 2.3, "cubic_forces_at_classical_thermal_displacements_percent_of_harmonic": 13, "four_phonon_percent_of_heat_carrying_phonons_scattering": 8, "tunnelling_percent_of_conductivity": 11}, "ground_state": {"method": "r²SCAN+U", "program": "dft", "energy_above_hull_meV_per_atom": 13, "magnetic_order": "antiferromagnetic"}, "notes_on_the_results": {"notes": ["The direction of the lowest principal value lies 17° from the normal to a and b.", "The conductivity would be 9% higher without four-phonon scattering, and unchanged in the relaxation-time approximation.", "Our own correction for the longest sound waves, which phono3py's mesh samples poorly, gives 17% of the conductivity.", "The grains' walls are taken to scatter every phonon. The conductivity in grains includes 0.42 W/(m K) of tunnelling, which was calculated again with the walls' scattering added to the modes' widths. The values by axis within one grain include tunnelling.", "Tunnelling isn't calculated again for the mean values without four-phonon scattering and with one isotope of each element, but is held at 0.42 W/(m K).", "By the fitted force constants, the lowest optical mode at Γ is 97 cm⁻¹, with 73% of its kinetic energy on Zn and 16% on O; and the lowest mode of the waves that double the cell, at q = (0, 0, 1/2), is 64 cm⁻¹, with 42% of its kinetic energy on Zn, 32% on O, 14% on Ni and 11% on P. A mode can be low because its atoms are heavy, so these shares needn't show which atom is held most loosely.", "A separate calculation of its harmonic spectrum, by frozen waves, found no imaginary mode at its own wavevectors.", "The remaining notes are on the crystal's structure and ground state.", "The crystal lies 13 meV per atom above another structure of this formula, one from the Materials Project in space group P2_1/c."]}, "run_times": {"this_property": ["Drawing of randomly displaced supercells: 7 s on 4 vCPUs (Intel Xeon).", "r²SCAN+U single point, 74 runs (spin-polarised): from 25 s (132 atoms, 2 k-points) to 3.8 min (220 atoms, 6 k-points) on 16 vCPUs (Intel Xeon), summing to 1.7 h.", "PBEsol+U single point, 2 runs (44 atoms, spin-polarised): 15 s (24 k-points) and 1.8 min (96 k-points) on 16 vCPUs (Intel Xeon).", "PBEsol+U relaxation (44 atoms, 24 k-points, spin-polarised, 6 steps): 43 s on 16 vCPUs (Intel Xeon).", "PBEsol+U single point with band energies, 2 runs (44 atoms, 96 k-points, spin-polarised): 52 s (bands at 7 k-points) and 91 s (bands at 104 k-points) on 16 vCPUs (Intel Xeon).", "PBEsol+U DFPT permittivity and Born charges with their ground state (44 atoms, 24 k-points, further k-points of its own for the field's response, spin-polarised): 5.0 min on 16 vCPUs (Intel Xeon).", "phono3py and FourPhonon, phonon Boltzmann transport with three-phonon scattering and randomly sampled four-phonon processes, after a fit of force constants to given forces (22 atoms, 343 three-phonon q-points): 17 min on 16 vCPUs (AMD EPYC).", "Together these used 35 vCPU-hours."]}}